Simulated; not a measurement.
{"formula": "AgMnF4", "space_group": "P2_1/c", "property": "orbital make-up of the electronic states", "method": {"name": "r²SCAN+U (U = 1.7 eV on Mn), with Löwdin's projections of the states", "program": "our DFT code", "known_error": "In our tests on eleven compounds of Cr to Ni, VASP's U, which acts on other orbitals than our DFT code's, gave the d states 1 to 9 points more of the valence edge, in one made the lowest empty state another band's, and moved the d states' centre up by up to 0.4 eV and the anion's p down by up to 0.6 in the five where those were compared, while another choice of orbitals often changes a share by 10 to 60% of itself."}, "notes": ["Our DFT code projects the states on free atoms' orbitals, made orthogonal by Löwdin's method, and our own script averages over energy, so counts and shares are approximate.", "A shell's centre is the mean energy of the middle 80% of its filled states, over all its element's atoms, and its marks are the means around their 10% and 90% points. Its count includes its share of the bonds, so a formally empty shell has one too.", "What a shell has below the lowest energy that is counted, as in the 2s bands of N, O and F, is left out, so its count can be short.", "Energies are from the valence-band top, and states are counted down to −12 eV. A shell may have gaps between its marks, so its centre is a mean and needn't be a level. Weight in a distant band can pull a mark far out, and the centre too.", "The U lowers the filled states of the shell that it acts on and raises the empty ones, so these figures depend on its size.", "The shares of the highest filled and the lowest empty state are means over any states that are degenerate with them. Those within 0.3 eV can differ, since a flatter band nearby can outweigh that state.", "The rest of the states lies in shells that aren't named, such as most elements' outer s, or in no orbital, as between the atoms. Most metals' empty p shells aren't projected on, so their neighbours' counts and shares take in part of that weight.", "The remaining notes are on the crystal's structure and ground state.", "In our tests on five chlorides and bromides, the gap in r²SCAN with a U was up to 1.5 eV too narrow. We have tested no fluoride, whose gap may be several eV too narrow.", "r²SCAN+U can choose the wrong magnetic order, or give one to a crystal that really has none."], "caution": "The crystal's structure or ground state is in some doubt; see the notes after the results.", "values": {"filled_shells": {"Ag 4d": {"electrons_per_atom": 9.9, "centre_eV": -1.03, "lower_mark_eV": -2.4, "upper_mark_eV": -0.4}, "Mn 3d": {"electrons_per_atom": 4.8, "centre_eV": -4.2, "lower_mark_eV": -6.6, "upper_mark_eV": -1.6}, "F 2p": {"electrons_per_atom": 5.7, "centre_eV": -4.54, "lower_mark_eV": -6.3, "upper_mark_eV": -2.7}}, "shares_within_0.3_eV_of_the_valence_band_top_percent": {"Ag 4d": 77, "F 2p": 19, "Mn 3d": 3, "the rest": 1}, "shares_within_0.3_eV_of_the_conduction_band_bottom_percent": {"Mn 3d": 60, "F 2p": 32, "Ag 4d": 3, "the rest": 5}, "shares_of_the_highest_filled_state_percent": {"Ag 4d": 69, "F 2p": 25, "Mn 3d": 5, "the rest": 1}, "shares_of_the_lowest_empty_state_percent": {"Mn 3d": 62, "F 2p": 29, "Ag 4d": 1, "the rest": 8}, "other_spins_edge_below_the_valence_band_top_eV": 0.15, "other_spins_edge_above_the_conduction_band_bottom_eV": 1.68, "top_and_bottom_have_opposite_spins": false}, "structure": {"cell": {"a": 5.61, "b": 5.257, "c": 5.319, "beta": 95.07}, "sites": [["Ag", "2a", 0, 0, 0], ["Mn", "2d", 0.5, 0, 0.5], ["F", "4e", 0.2012, 0.1307, 0.4064], ["F", "4e", 0.3809, 0.8303, 0.7744]], "relaxed_in": "r²SCAN+U (U = 1.7 eV on Mn)", "starting_structure": "a calculated one, made by putting other elements into a structure from the Materials Project or the Crystallography Open Database and relaxing it with the learned potential PET-OMat"}, "ground_state": {"method": "r²SCAN+U", "program": "our DFT code", "energy_above_hull_meV_per_atom": 0, "magnetic_order": "ferromagnetic", "kind_of_order_is_decided_in_this_method": false}, "notes_on_the_results": {"notes": ["The remaining notes are on the crystal's structure and ground state.", "The crystal's relaxation moved far from the starting structure.", "The magnetic order is undecided, since the lowest states are too close to rank with confidence.", "The gap depends on the order: in r²SCAN+U and on the same k-points, another state, with opposed spins and no net moment, has a gap that is 0.19 eV wider.", "The electrons with a U may settle in several states, and this is the lowest that a search found in this cell."]}, "run_times": {"this_property": ["Our DFT code, r²SCAN+U single point with density of states (12 atoms, 5×5×5 k-mesh, 1,210-point k-mesh for the density of states, spin-polarised): 43 s on 16 vCPUs (AMD EPYC)."]}}